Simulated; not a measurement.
{"formula": "PbTe", "space_group": "Fm-3m", "property": "relaxed structure and ground state", "method": {"name": "LDA", "program": "dft", "in_general": "The crystal is relaxed with density functional theory in a plane-wave PAW code, using LDA, the local density approximation, with spin. DFT starts from a learned potential's guess (PET-MAD or PET-OMat) where that lies near the starting structure, and from the starting structure too where the guess goes far. A few collinear magnetic orders are tried wherever a moment survives, and the relaxation keeps the starting symmetry unless such an order lowers it. All this is at 0 K, for perfectly ordered crystals, without zero-point energy, spin–orbit coupling, a Hubbard U or long-range dispersion forces.", "caveats": ["Spin–orbit coupling, which is left out, may narrow or close this gap. In our tests on 186 insulators with lead, pooled over methods from PBE and r²SCAN to hybrids and G₀W₀, it took 0.3 eV off the gap in the median, and up to 1.4.", "Its PAW files were made for PBE, and in tests two programs' LDA formation energies typically differed by 0.01 eV per atom, and by 0.02 in oxides."]}, "values": {"volume_Å3_per_atom": 32.45, "density_g_per_cm3": 8.57, "formation_energy_eV_per_atom": -0.358, "band_gap_eV": 0.57, "least_direct_gap_eV": 0.57, "magnetic_order": "none"}, "structure": {"cell": {"a": 6.38}, "sites": [["Pb", "4a", 0, 0, 0], ["Te", "4b", 0.5, 0.5, 0.5]], "relaxed_in": "LDA", "starting_structure": "a measured one from the Crystallography Open Database", "before_relaxation": {"space_group": "Fm-3m", "cell": {"a": 6.454}, "sites": [["Pb", "4a", 0, 0, 0], ["Te", "4b", 0.5, 0.5, 0.5]]}}, "measured": ["Measured at 298 K: a = 6.454 Å (Noda et al., Acta Crystallographica C, 1987; COD 9011358). The relaxed volume is 3.4% smaller."], "notes_on_the_results": {"notes": ["Relaxed PbTe: space group Fm-3m, 2 atoms in the primitive cell, 32.45 Å³ per atom, 8.57 g/cm³", "Neighbours: Pb has 6 Te at 3.19 Å [PbTe₆ octahedron]. Te has 6 Pb at 3.19 Å.", "Formation energy: −0.358 eV per atom, from fcc Pb (space group Fm-3m) and trigonal Te (space group P3_121).", "Magnetism: no moments survive from a start with parallel spins.", "Band gap (LDA): 0.57 eV, direct, at L. Spin–orbit coupling, which is left out, may narrow or close this gap. In our tests on 186 insulators with lead, pooled over methods from PBE and r²SCAN to hybrids and G₀W₀, it took 0.3 eV off the gap in the median, and up to 1.4."]}, "run_times": {"this_calculation": ["LDA single point, 2 runs (2 atoms): 2 s (5×5×5 k-mesh, spin-polarised) and 6 s (8×8×8 k-mesh) on 4 vCPUs (Intel Xeon).", "LDA relaxation (2 atoms, 5×5×5 k-mesh, 5 steps): 3 s on 4 vCPUs (Intel Xeon).", "LDA single point with band energies, 2 runs (2 atoms, 7×7×7 k-mesh): 1 s (bands at 11 k-points) and 4 s (bands at 72 k-points) on 4 vCPUs (Intel Xeon).", "Together these used 64 vCPU-seconds."]}}